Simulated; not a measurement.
{"formula": "EuBiW2O9", "space_group": "Pnma", "property": "electric field gradients and quadrupole couplings", "method": {"name": "r²SCAN", "program": "dft", "known_error": "In our tests on 74 crystals, none a known magnet or with a U, 83 quadrupole couplings lay typically 10% from the measured ones, but small ones can be far off, and in four salts with nearly degenerate d orbitals Fe's Mössbauer splittings were mostly 1.6 to 3 times too large."}, "notes": ["The gradients are for atoms at rest. Vzz is the tensor's principal value of largest size. A coupling is the size of eQVzz/h, for the isotope's tabulated quadrupole moment Q (Stone, IAEA, INDC(NDS)-0833, 2021, and for Bi arXiv:2503.19488). A site's number counts its element's sites in the structure's order. The gradients are calculated with harder PAW data than usual, which can change the gradients at elements other than Bi by about a tenth.", "Spin–orbit coupling is left out, which can move the gradients at and beside Eu, Bi and W. In our tests it moved some heavy elements' by next to nothing, and Bi's in Bi₂Se₃ by over half.", "The gradients are those of the magnetic state, whose order, uneven filling of the orbitals or slight distortion can give a site a gradient or an asymmetry that the structure's symmetry forbids. Where it makes a site's atoms differ, the largest is given. An NQR line leaves out the hyperfine field of that order, which would split it.", "The remaining notes are on the crystal's structure and ground state.", "r²SCAN puts Eu's filled 4f levels too high, which narrows the gap of a compound of divalent Eu or closes it, and its volume can be 5% too small. It also binds trivalent Eu too weakly, by about 0.6 eV for each Eu atom beyond its usual error, in our test against measurement.", "Beside the open 4f shell of trivalent Ce, Eu or Yb, the gap in r²SCAN usually opens at the 4f levels, and was 4 to 8 times too narrow in our tests on five oxides.", "r²SCAN can choose the wrong magnetic order, or give one to a crystal that really has none."], "caution": "The crystal's structure or ground state is in some doubt; see the notes after the results.", "values": {"sites": {"Eu": {"Vzz_1e21_V_per_m2": null}, "Bi": {"Vzz_1e21_V_per_m2": -39.0, "asymmetry": 0.48, "Vzz_axis": "at 39° to its shortest bond (to O)", "isotope": "209Bi", "quadrupole_coupling_size_MHz": 398, "highest_NQR_line_MHz": 65.1}, "W1": {"Vzz_1e21_V_per_m2": 16.9, "asymmetry": 0.5}, "W2": {"Vzz_1e21_V_per_m2": 27.9, "asymmetry": 0.63}, "O1": {"Vzz_1e21_V_per_m2": 1.92, "asymmetry": 0.06, "isotope": "17O", "quadrupole_coupling_size_MHz": 1.19, "highest_NQR_line_MHz": 0.357}, "O2": {"Vzz_1e21_V_per_m2": -2.88, "asymmetry": 0.56, "isotope": "17O", "quadrupole_coupling_size_MHz": 1.79, "highest_NQR_line_MHz": 0.508}, "O3": {"Vzz_1e21_V_per_m2": 3.23, "asymmetry": 0.4, "isotope": "17O", "quadrupole_coupling_size_MHz": 2.0, "highest_NQR_line_MHz": 0.582}, "O4": {"Vzz_1e21_V_per_m2": -3.7, "asymmetry": 0.48, "isotope": "17O", "quadrupole_coupling_size_MHz": 2.29, "highest_NQR_line_MHz": 0.659}, "O5": {"Vzz_1e21_V_per_m2": 2.12, "asymmetry": 0.38, "isotope": "17O", "quadrupole_coupling_size_MHz": 1.31, "highest_NQR_line_MHz": 0.382}, "O6": {"Vzz_1e21_V_per_m2": 2.85, "asymmetry": 0.73, "isotope": "17O", "quadrupole_coupling_size_MHz": 1.76, "highest_NQR_line_MHz": 0.488}}}, "structure": {"cell": {"a": 32.385, "b": 5.664, "c": 3.994}, "sites": [["Eu", "4c", 0.1671, 0.25, 0.2326], ["Bi", "4c", 0.0274, 0.25, 0.8008], ["W", "4c", 0.2942, 0.25, 0.2965], ["W", "4c", 0.4217, 0.25, 0.7946], ["O", "4c", 0.2404, 0.25, 0.2243], ["O", "4c", 0.298, 0.25, 0.7424], ["O", "4c", 0.4275, 0.25, 0.2406], ["O", "8d", 0.0284, 0.5225, 0.234], ["O", "8d", 0.1117, 0.5036, 0.2334], ["O", "8d", 0.1784, 0.0243, 0.729]], "relaxed_in": "r²SCAN", "starting_structure": "a measured one from the Crystallography Open Database"}, "ground_state": {"method": "r²SCAN", "program": "dft", "energy_above_hull_meV_per_atom": 0, "magnetic_order": "ferromagnetic", "kind_of_order_is_decided_in_this_method": false}, "notes_on_the_results": {"notes": ["In 10²¹ V/m², Vzz comes out as −11.2 (asymmetry 0.70) at Eu. That isn't given as a value, since the f shell isn't half full, and this calculation can't be relied on for which of its orbitals are filled.", "By Löwdin's projections, Bi's p orbital along the axis of Vzz holds 0.60 electrons, and the two across it 0.50 each on average. These counts move charge from anions to cations, so they compare only between sites with like neighbours, and to about 0.03 electron. In our tests an imbalance of under 0.2 electron followed the gradient poorly.", "The remaining notes are on the crystal's structure and ground state.", "Its Eu has a moment of about 6 μB, which marks it as trivalent, or nearly so. The real trivalent ion has no moment in its ground state, since its orbital moment, which is left out here, cancels its spin. r²SCAN also puts its one empty majority-spin 4f level at or just above the Fermi level, which closes any real gap or makes it far too narrow.", "The magnetic order is undecided, since the lowest states are too close to rank with confidence.", "The ground state's band edges weren't searched for again with spin–orbit coupling, so its gap with that may be too wide."]}, "run_times": {"this_property": ["r²SCAN single point with electric field gradients (52 atoms, 60 k-points, spin-polarised, 800 eV cutoff): 23 min on 16 vCPUs (Intel Xeon).", "r²SCAN single point (52 atoms, 60 k-points, spin-polarised): 4.9 min on 16 vCPUs (Intel Xeon).", "Together these used 7.4 vCPU-hours."]}}